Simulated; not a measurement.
{"formula": "CaPtIn3", "space_group": "I4mm", "property": "relaxed structure and formation energy", "method": {"name": "r²SCAN", "program": "our DFT code", "known_error": "On alloys and other crystals with few anions or none in our tests, it missed measured formation enthalpies by 0.05 eV per atom and volumes by 1.5% on average. Its competing phases and elements may have used any of our builds. Put on one zero, their energies agreed within 0.13 meV per atom in nine of ten, but about one magnetic run in fifty ended in another state."}, "notes": ["A learned potential took the relaxation's first steps, and DFT finished it. No distortion of lower symmetry was looked for, except any that an order of spins or orbitals brings, so the crystal may be unstable against one.", "The values with spin–orbit coupling rest on a further run, with no atom moved. All the others leave it out. In our tests on six compounds, our DFT code and VASP differed by 0.01 eV per atom on average in the coupling's effect on the formation energy.", "The hull is built from a list of measured and predicted phases of these elements, in the same method. Most of those were relaxed by a learned potential and then loosely by DFT, which in a few left the potential's cell as it was.", "In our tests the cohesive energies of 22 transition metals missed by 0.4 eV per atom on average, and a compound carries its elements' errors in proportion.", "The states at the Fermi level are averaged over about 0.1 eV.", "A label such as In1 counts that element's sites, in the structure's order.", "The formation energy is relative to fcc Ca, fcc Pt and tetragonal In.", "Our list of phases has no other structure of this formula, so none was compared."], "structure": {"cell": {"a": 4.404, "c": 12.625}, "sites": [["Ca", "2a", 0, 0, 0], ["Pt", "2a", 0, 0, 0.4117], ["In", "2a", 0, 0, 0.6191], ["In", "4b", 0, 0.5, 0.2816]], "relaxed_in": "r²SCAN", "before_relaxation": {"source": "a calculated one from the Open Quantum Materials Database", "space_group": "I4mm", "cell": {"a": 4.482, "c": 12.486}, "sites": [["Ca", "2a", 0, 0, 0], ["Pt", "2a", 0, 0, 0.4031], ["In", "2a", 0, 0, 0.6126], ["In", "4b", 0, 0.5, 0.2755]]}}, "values": {"formation_energy_eV_per_atom": -0.597, "energy_above_hull_meV_per_atom": 93, "cohesive_energy_eV_per_atom": 3.59, "band_gap_eV": 0.0, "states_at_fermi_level_per_eV_per_atom": 0.47, "unenhanced_sommerfeld_coefficient_mJ_per_K2_per_mol_of_atoms": 1.11, "density_g_per_cm3": 7.86, "volume_Å3_per_atom": 24.49, "magnetic_order": "none", "formation_energy_with_spin_orbit_eV_per_atom": -0.585, "band_gap_with_spin_orbit_eV": 0.0, "states_at_fermi_level_with_spin_orbit_per_eV_per_atom": 0.48, "dimensions_of_bonding": 3, "is_polar": true, "nearest_neighbours_Å": {"Pt–In": 2.62, "Ca–Pt": 3.31}, "neighbours": {"Ca": "4 Pt at 3.31 Å and 8 In (4 at 3.46 and 4 at 3.53 Å)", "Pt": "5 In (1 at 2.62 and 4 at 2.75 Å) and 4 Ca at 3.31 Å", "In1": "1 Pt at 2.62 Å, 4 In at 3.01 Å and 4 Ca at 3.46 Å", "In2": "2 Pt at 2.75 Å, 6 In (2 at 3.01 and 4 at 3.11 Å) and 2 Ca at 3.53 Å"}, "lowest_mixture_of_other_formulas": [{"formula": "CaPtIn2", "space_group": "Cmcm", "share_of_atoms": 0.4, "formation_energy_eV_per_atom": -0.824, "structure_is_from": "the Materials Project"}, {"formula": "CaIn2", "space_group": "P6_3/mmc", "share_of_atoms": 0.3, "formation_energy_eV_per_atom": -0.594, "structure_is_from": "the Materials Project"}, {"formula": "PtIn2", "space_group": "Fm-3m", "share_of_atoms": 0.3, "formation_energy_eV_per_atom": -0.608, "structure_is_from": "the Materials Project"}], "energy_above_that_mixture_meV_per_atom": 93}, "notes_on_the_results": {"notes": ["The relaxed crystal is itself among the listed phases, one built by analogy with a form of CaPtGa₃.", "No moments survive from a start with parallel spins."]}, "run_times": {"relaxation_and_ground_state": ["The learned potential PET-MAD, first guess at the structure, which DFT may not use (5 atoms): 17 s on 4 vCPUs (AMD EPYC).", "Our DFT code, r²SCAN single point, 4 runs (5 atoms): from 10 s (256 k-points, light settings) to 19 s (800 k-points) on 4 vCPUs (Intel Xeon), summing to 56 s.", "Our DFT code, r²SCAN relaxation (5 atoms, 288 k-points, 6 steps): 24 s on 4 vCPUs (Intel Xeon).", "Our DFT code, r²SCAN relaxation (5 atoms, 800 k-points, 5 steps): 16 s on 16 vCPUs (Intel Xeon).", "Our DFT code, r²SCAN single point with band energies (5 atoms, 400 k-points, bands at 172 k-points): 45 s on 4 vCPUs (Intel Xeon).", "Our DFT code, r²SCAN single point with density of states (5 atoms, 147 k-points, 1,176-point k-mesh for the density of states): 19 s on 4 vCPUs (Intel Xeon).", "Our DFT code, r²SCAN+SOC single point with density of states (5 atoms, 147 k-points, 1,176-point k-mesh for the density of states): 15 s on 16 vCPUs (Intel Xeon).", "Together these used 19 vCPU-minutes."]}}